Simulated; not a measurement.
{"series": "The superlattice intrinsic stacking fault on (1 1 1), with a shift of 1/3[-1 -1 2] in L1₂ Cu3Au, by biaxial strain", "what_changes": "the biaxial strain", "about": "These values are gathered from the members' own records, and the series may have further members that aren't given here. A pair of members is compared in the methods that have both. The methods disagree on it if two put it in opposite orders, each by more than any stated margin, and it's otherwise too close to tell if one is within that margin. Signs are counted likewise. A percentage is null where the mean size is within the margin. Agreement between methods doesn't show that they're right.", "quantities": [{"quantity": "the fault's energy, in mJ/m²", "methods_and_checks": [{"for": ["−2% of biaxial strain", "+2% of biaxial strain"], "about": "r²SCAN relaxed a member in the DFT code, with plane waves and PAW, and any other functional is a single point on that structure, scaled to its own volume but for HSE06 and TASK. The strain lies in the fault's plane, and the crystal is free along the normal. This method missed its check against measurements. On 15 faults in eight ordered metals the median error was 41% (57 mJ/m²), 13 were too high, seven of them twofold or more, and only 52 of 75 pairs were in the right order. The effect of strain or of carriers hasn't been checked against measurements."}, {"for": ["none"], "about": "r²SCAN relaxed a member in the DFT code, with plane waves and PAW, and any other functional is a single point on that structure, scaled to its own volume but for HSE06 and TASK. This method missed its check against measurements. On 15 faults in eight ordered metals the median error was 41% (57 mJ/m²), 13 were too high, seven of them twofold or more, and only 52 of 75 pairs were in the right order."}], "members": [{"member": "−2% of biaxial strain", "r2SCAN": 37.4, "PBEsol": 44.5, "RPBE": 31.9, "LDA": 48.2}, {"member": "none", "r2SCAN": 57.5, "PBEsol": 69.0, "RPBE": 48.3, "LDA": 75.4}, {"member": "+2% of biaxial strain", "r2SCAN": 70.0, "PBEsol": 84.9, "RPBE": 61.8, "LDA": 90.8}], "agreement": {"margin": 2.0, "all methods": {"on_each_member's_sign": {"agree": 3, "disagree": 0}, "on_each_pair's_order": {"agree": 3, "disagree": 0}}, "PBEsol against r2SCAN": {"on_each_member's_sign": {"agree": 3, "disagree": 0}, "on_each_pair's_order": {"agree": 3, "disagree": 0}, "mean_difference": 11.2, "mean_absolute_difference_as_percent_of_the_mean_size": 20.3, "mean_absolute_difference_in_changes_between_members_as_percent_of_their_mean_size": 23.9}, "RPBE against r2SCAN": {"on_each_member's_sign": {"agree": 3, "disagree": 0}, "on_each_pair's_order": {"agree": 3, "disagree": 0}, "mean_difference": -7.63, "mean_absolute_difference_as_percent_of_the_mean_size": 13.9, "mean_absolute_difference_in_changes_between_members_as_percent_of_their_mean_size": 11.3}, "LDA against r2SCAN": {"on_each_member's_sign": {"agree": 3, "disagree": 0}, "on_each_pair's_order": {"agree": 3, "disagree": 0}, "mean_difference": 16.5, "mean_absolute_difference_as_percent_of_the_mean_size": 30.0, "mean_absolute_difference_in_changes_between_members_as_percent_of_their_mean_size": 30.7}}}]}